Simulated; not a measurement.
{"formula": "ZrNi2P2", "space_group": "I4/mmm", "property": "optical response and colour of a metal", "method": {"name": "r²SCAN", "program": "dft", "known_error": "In our tests on 21 metals, its reflectance near 633 nm missed the measured one by 4 percentage points in the median, but by 19 to 28 in copper, TiN and AuAl₂, and in an earlier test by 38 in VN."}, "notes": ["The spectrum is that of independent particles, without local fields or spin–orbit coupling. The free electrons' damping isn't calculated, but taken as 0.1 eV. The transitions between bands are smeared by 0.1 eV, and their lifetimes, which would smooth peaks and dips, are left out.", "A reflectance is a flat surface's at normal incidence, and the colour is that of its mirror reflection in daylight. They and ε are means over polarisations. The film is free-standing and has that mean ε, and the sunlight is AM1.5G. The sphere is far smaller than the wavelength, and a value for a range is a mean over photon energy.", "The lowest plasmon is taken as the first energy at which ε₁ rises through zero with an ε₂ under 2, or under 5 if that zero is sharp. The strongest peak of energy loss can lie far higher. Over 8 eV ε₁ often grazes zero, so the plasmon can be many eV wide, and another zero could have counted. Its energy hasn't been tested against measurement.", "The remaining notes are on the crystal's structure and ground state.", "A real form can lie above another if it is made at high pressure or temperature. DFT can also misrank two forms, as r²SCAN puts rutile above anatase, and hcp Co above bcc."], "caution": "The crystal's structure or ground state is in some doubt; see the notes after the results.", "structure": {"cell": {"a": 3.695, "c": 9.447}, "sites": [["Zr", "2a", 0, 0, 0], ["Ni", "4d", 0, 0.5, 0.25], ["P", "4e", 0, 0, 0.3813]], "relaxed_in": "r²SCAN", "starting_structure": "a calculated one from the Materials Project"}, "values": {"unscreened_plasma_energy_of_free_electrons_eV": 3.97, "polarisation_of_plasmon_and_onset": "none, as they are those of the mean ε", "lowest_plasmon_eV": 21.02, "interband_onset_eV": null, "reflectance_percent": {"450 nm": 48, "550 nm": 51, "633 nm": 53, "650 nm": 54}, "permittivity_at_633_nm": {"ε1": 0.26, "ε2": 20}, "interband_ε2": {"0.5 eV": 62, "0.75 eV": 53, "1 eV": 39, "1.25 eV": 28, "1.5 eV": 22, "2 eV": 19, "3 eV": 14, "5 eV": 7.8}, "colour_CIELAB": {"L*": 77, "a*": 0, "b*": 3, "C*": 3}, "sunlight_absorbed_by_an_opaque_piece_percent": 43, "daylight_through_a_10_nm_film_percent": 25, "width_of_hyperbolic_range_eV": 0.0, "absorption_of_a_small_sphere_in_water_um2_per_um3": {"400 to 700 nm": 15, "700 to 1350 nm": 5.4}, "mean_interband_ε2_from_800_to_2500_nm": 40}, "ground_state": {"method": "r²SCAN", "program": "dft", "energy_above_hull_meV_per_atom": 101, "magnetic_order": "none"}, "notes_on_the_results": {"notes": ["The free electrons' plasma energy is 3.97 eV (4.0 across c and 3.9 along c). The mean ε₁ first rises through zero at 1.59 eV, but with an ε₂ of 23 that is too damped to count as a plasmon. The lowest zero that is sharp, or has little loss, is the plasmon at 21.02 eV.", "Up to 8 eV, the mean ε₂ of the transitions between bands has a local peak of 12 at 6.2 eV. It is already over 1 at 0.3 eV, the lowest energy that is looked at, so no onset is given. A clear window, in which it stays under 1 just above the plasmon, is looked for only where the plasmon lies under 5 eV.", "At 633 nm, by axis, ε is −1.8 + 20i across c and 4.3 + 18i along c. Depending on the polarisation, it reflects 56% across c and 49% along c, a contrast of 7 points.", "The absorption of a small sphere of it in water has no strong, clear peak between 0.5 and 5 eV, but rises to 48 μm² per μm³ by 5 eV. The sphere's plasmon needs ε₁ near −3.5 and a small ε₂.", "From 3.00 eV to 4.07 eV, ε₁ is negative for one polarisation and positive for another, and that is the widest of several such stretches. But to count as hyperbolic it has to be larger in size than ε₂ in both, and no such range is 0.05 eV wide. Within that stretch it comes nearest at 3.88 eV, where ε is −0.80 + 9.2i across c and 1.1 + 11i along c.", "The remaining notes are on the crystal's structure and ground state.", "Another structure of this formula, one from Alexandria in space group P-3m1, lies 92 meV per atom below the crystal."]}, "run_times": {"this_property": ["r²SCAN single point with independent-particle optics (5 atoms, 864 k-points, 37 empty bands): 2.0 min on 4 vCPUs (AMD EPYC)."]}}